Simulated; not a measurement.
{"formula": "K3TlI4", "space_group": "I4/mmm", "property": "refractive index and optical absorption", "method": {"name": "r²SCAN with spin–orbit coupling, by independent particles, with the shift that would give HSE06's gap without the coupling, and without excitons, local fields or phonons", "program": "dft", "known_error": "In our tests it missed 15 measured gaps of compounds of Tl, Pb or Bi by 0.4 eV on average, mostly too low, and eight refractive indices were 4% too high."}, "notes": ["Each transition is smeared by 0.1 eV, which limits how well an onset is placed.", "In our tests on five halides of Tl or Pb, HSE06's gap with the coupling was 0.4 to 1.0 eV narrower than the measured one.", "The remaining notes are on the crystal's structure and ground state.", "Without spin–orbit coupling, the gap in r²SCAN+rVV10 of a halide of Tl or Pb is typically about 10% too narrow.", "With spin–orbit coupling a gap in r²SCAN+rVV10 is usually too narrow, so it needn't be nearer the real one than the gap without."], "structure": {"cell": {"a": 6.99, "c": 13.997}, "sites": [["K", "2a", 0, 0, 0], ["K", "4d", 0, 0.5, 0.25], ["Tl", "2b", 0, 0, 0.5], ["I", "4c", 0, 0.5, 0], ["I", "4e", 0, 0, 0.2497]], "relaxed_in": "r²SCAN+rVV10", "starting_structure": "a calculated one from the Alexandria database"}, "values": {"refractive_index_at_long_wavelengths": 1.92, "electronic_permittivity": 3.69, "refractive_index_at_589_nm": 2.02, "refractive_index_at_589_nm_by_polarisation": {"across c": 2.04, "along c": 1.97}, "birefringence_at_long_wavelengths": 0.04, "birefringence_at_589_nm": 0.073, "abbe_number": 11, "onset_of_direct_absorption_at_1_per_μm_eV": 3.01, "onset_above_band_gap_eV": 0.0, "onset_of_direct_absorption_at_10_per_μm_eV": 3.72, "direct_absorption_at_589_nm_per_μm": 0, "efficiency_of_an_ideal_solar_cell_0.5_μm_thick_by_direct_absorption_percent": 4.5}, "ground_state": {"method": "r²SCAN+rVV10", "program": "dft", "energy_above_hull_meV_per_atom": 5, "magnetic_order": "none"}, "notes_on_the_results": {"notes": ["Every transition is moved up by 0.28 eV, which without the coupling would make the least direct gap 3.60 eV, as in HSE06. The coupling narrows r²SCAN's least direct gap by 0.60 eV, to 2.73 eV, which the shift makes 3.01 eV. It narrows r²SCAN's band gap by 0.60 eV, and the same change turns the 3.60 eV in HSE06 into 3.01 eV.", "Some polarisation reaches 1 per μm at 3.01 eV, and at 3.47 eV all of them do, a spread of 0.46 eV. By axis, it is first reached at 3.01 eV across c and 3.47 eV along c.", "Up to 10 eV, the mean ε₂, smoothed by 0.1 eV, has peaks of 2.8 at 4.0 eV, 2.9 at 4.9 eV, 2.9 at 5.5 eV and 4.5 at 7.6 eV.", "Sunlight (AM1.5G) offers 1.8 mA/cm² above the band gap of 3.01 eV, of which a film 500 nm thick on a mirror, with no reflection at its front, absorbs 1.8. With only the radiative loss of a perfect absorber with that gap, a film's efficiency would be 4.5%.", "Without the coupling, by the same functional and shift, absorption would reach 1 per μm at 3.60 eV, which is at its band gap of 3.60 eV; the spread between polarisations would be 0.65 eV; the index at 589 nm would be 1.97; the Abbe number would be 15.3; a film's efficiency would be 0.8%."]}, "run_times": {"this_property": ["r²SCAN single point, 2 runs (8 atoms): 8 s (32 k-points) and 10 s (147 k-points) on 4 vCPUs (Intel Xeon).", "r²SCAN single point with band energies, 2 runs (8 atoms, 32 k-points): 10 s (bands at 27 k-points) and 16 s (bands at 42 k-points) on 4 vCPUs (Intel Xeon).", "HSE06 single point with band energies (8 atoms, 16 k-points, bands at 2 k-points): 7 s on 16 vCPUs (AMD EPYC).", "r²SCAN+SOC single point with band energies (8 atoms, 32 k-points, with a search for the band edges over many further k-points): 31 s on 16 vCPUs (Intel Xeon).", "r²SCAN+SOC single point with independent-particle optics (8 atoms, 75 k-points, 4,800-point k-mesh for the optics, 222 bands): 4.3 min on 16 vCPUs (AMD EPYC).", "r²SCAN single point with independent-particle optics (8 atoms, 75 k-points, 4,800-point k-mesh for the optics, 111 bands): 59 s on 16 vCPUs (Intel Xeon).", "r²SCAN single point with independent-particle optics (8 atoms, 75 k-points, 111 bands, k·p interpolation between the k-points): 22 s on 4 vCPUs (AMD EPYC).", "Together these used 99 vCPU-minutes."]}}